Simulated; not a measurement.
{"formula": "RbAg5S3", "space_group": "P-62c", "property": "orbital make-up of the electronic states", "method": {"name": "r²SCAN, with Löwdin's projections of the states", "program": "our DFT code", "known_error": "In our tests on 61 crystals, our DFT code and VASP agreed within 0.05 eV on a centre and 1 point on a share nine times in ten, but another choice of orbitals often changes a share by 10 to 60% of itself, and typically moves a centre by 0.1 eV, or by 0.3 for an early metal's d and 0.7 for a metal's p."}, "notes": ["Our DFT code projects the states on free atoms' orbitals, made orthogonal by Löwdin's method, and our own script averages over energy, so counts and shares are approximate.", "A shell's centre is the mean energy of the middle 80% of its filled states, over all its element's atoms, and its marks are the means around their 10% and 90% points. Its count includes its share of the bonds, so a formally empty shell has one too.", "Energies are from the valence-band top, and states are counted down to −12 eV, or −17 for Rb 4p and S 3p. A shell may have gaps between its marks, so its centre is a mean and needn't be a level. Weight in a distant band can pull a mark far out, and the centre too.", "The shares of the highest filled and the lowest empty state are means over any states that are degenerate with them. Those within 0.3 eV can differ, since a flatter band nearby can outweigh that state.", "These states are calculated without spin–orbit coupling, which would split Rb 4p.", "The remaining notes are on the crystal's structure and ground state.", "r²SCAN puts Cu's and Ag's filled d levels too high, so such a compound's gap is typically 0.6 to 1.1 eV too narrow, and can close."], "caution": "Some of these results are doubtful; see the notes after them.", "structure": {"cell": {"a": 13.515, "c": 8.055}, "sites": [["Rb", "2a", 0, 0, 0], ["Rb", "4f", "1/3", "2/3", 0.0008], ["Ag", "6g", 0.4695, 0, 0], ["Ag", "6h", 0.3033, 0.0049, 0.25], ["Ag", "6h", 0.3616, 0.3623, 0.25], ["Ag", "12i", 0.1512, 0.8181, 0.0003], ["S", "6h", 0.0898, 0.8665, 0.25], ["S", "6h", 0.11, 0.5322, 0.25], ["S", "6h", 0.442, 0.2211, 0.25]], "relaxed_in": "r²SCAN", "starting_structure": "a measured one from the Crystallography Open Database"}, "values": {"filled_shells": {"Rb 4p": {"electrons_per_atom": 6.0, "centre_eV": -10.76, "lower_mark_eV": -10.9, "upper_mark_eV": -10.6}, "Ag 4d": {"electrons_per_atom": 9.8, "centre_eV": -3.78, "lower_mark_eV": -5.0, "upper_mark_eV": -2.3}, "S 3p": {"electrons_per_atom": 5.0, "centre_eV": -2.79, "lower_mark_eV": -5.4, "upper_mark_eV": -0.7}}, "shares_within_0.3_eV_of_the_valence_band_top_percent": {"S 3p": 64, "Ag 4d": 30, "the rest": 6}, "shares_within_0.3_eV_of_the_conduction_band_bottom_percent": {"S 3p": 5, "Ag 4d": 3, "the rest": 92}, "shares_of_the_highest_filled_state_percent": {"S 3p": 66, "Ag 4d": 30, "the rest": 5}, "shares_of_the_lowest_empty_state_percent": {"the rest": 100}}, "ground_state": {"method": "r²SCAN", "program": "our DFT code", "energy_above_hull_meV_per_atom": 0, "magnetic_order": "none"}, "notes_on_the_results": {"notes": ["The highest energy at which Rb 4p holds most of the states is −10.58 eV, and the next band begins 4.55 eV above that.", "The rest of the states lies in shells that aren't named, such as most elements' outer s, or in no orbital, as between the atoms. At the conduction-band bottom it is so large that the named shells are a poor description. Most metals' empty p shells aren't projected on, so their neighbours' counts and shares take in part of that weight.", "The remaining notes are on the crystal's structure and ground state.", "Learned potentials relaxed some other structures of this formula and put them higher, and DFT didn't calculate them, so one may still be lower."]}, "run_times": {"this_property": ["Our DFT code, r²SCAN single point with density of states (54 atoms, 36 k-points, 175-point k-mesh for the density of states): 8.1 min on 16 vCPUs (Intel Xeon)."]}}